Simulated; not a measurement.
{"formula": "Hf5BN4", "space_group": "I4/m", "property": "optical response and colour of a metal", "method": {"name": "r²SCAN", "program": "dft", "known_error": "In our tests on 21 metals, its reflectance near 633 nm missed the measured one by 4 percentage points in the median, but by 19 to 28 in copper, TiN and AuAl₂, and in an earlier test by 38 in VN."}, "notes": ["The spectrum is that of independent particles, without local fields or spin–orbit coupling. The free electrons' damping isn't calculated, but taken as 0.1 eV. The transitions between bands are smeared by 0.1 eV, and their lifetimes, which would smooth peaks and dips, are left out.", "A reflectance is a flat surface's at normal incidence, and the colour is that of its mirror reflection in daylight. They and ε are means over polarisations. The film is free-standing and has that mean ε, and the sunlight is AM1.5G. The sphere is far smaller than the wavelength, and a value for a range is a mean over photon energy.", "The lowest plasmon is taken as the first energy at which ε₁ rises through zero with an ε₂ under 2, or under 5 if that zero is sharp. The strongest peak of energy loss can lie far higher. Over 8 eV ε₁ often grazes zero, so the plasmon can be many eV wide, and another zero could have counted. Its energy hasn't been tested against measurement."], "values": {"unscreened_plasma_energy_of_free_electrons_eV": 6.2, "least_unscreened_plasma_energy_over_polarisations_eV": 5.73, "polarisation_of_plasmon_and_onset": "along c", "lowest_plasmon_eV": 19.1, "interband_onset_eV": null, "reflectance_percent": {"450 nm": 26, "550 nm": 37, "633 nm": 64, "650 nm": 68}, "permittivity_at_633_nm": {"ε1": -5.4, "ε2": 4.3}, "interband_ε2": {"0.5 eV": 59, "0.75 eV": 35, "1 eV": 14, "1.25 eV": 8.5, "1.5 eV": 5.5, "2 eV": 3.7, "3 eV": 5.3, "5 eV": 7.3}, "plasmonic_quality_−ε1/ε2_at_633_nm": 1.3, "colour_CIELAB": {"L*": 70, "a*": 17, "b*": 22, "C*": 28}, "sunlight_absorbed_by_an_opaque_piece_percent": 35, "daylight_through_a_10_nm_film_percent": 63, "width_of_hyperbolic_range_eV": 0.0, "absorption_of_a_small_sphere_in_water_um2_per_um3": {"400 to 700 nm": 34, "700 to 1350 nm": 4.9}, "mean_interband_ε2_from_800_to_2500_nm": 22}, "structure": {"cell": {"a": 7.263, "c": 4.564}, "sites": [["Hf", "2a", 0, 0, 0], ["Hf", "8h", 0.2006, 0.4024, 0], ["B", "2b", 0, 0, 0.5], ["N", "8h", 0.1017, 0.6976, 0]], "relaxed_in": "r²SCAN", "starting_structure": "a calculated one from the Alexandria database"}, "ground_state": {"method": "r²SCAN", "program": "dft", "energy_above_hull_meV_per_atom": 0, "magnetic_order": "none"}, "notes_on_the_results": {"notes": ["The DFT code found the electrons' ground state again for the spectrum, with its own PAW datasets, at the structure that an earlier build had relaxed. The spectrum's ε₁ includes, at each photon energy, the part from the empty bands above those that are summed, and from the atoms' cores where their datasets allow that.", "The free electrons' plasma energy is 6.20 eV (5.7 across c and 7.0 along c). The plasmon is given for light polarised along c, where the crystal conducts best. That polarisation's ε₁ first rises through zero at 2.43 eV, but with an ε₂ of 4.2 that is too damped to count as a plasmon. With such a loss a zero counts only if its width is under a fifth of its energy, and this one's width is 1.10 eV. The lowest zero that is sharp, or has little loss, is the plasmon at 19.10 eV.", "Up to 8 eV, the mean ε₂ of the transitions between bands has a local peak of 8.4 at 6.0 eV. For light polarised along c, the ε₂ of the transitions between bands is already over 1 at 0.3 eV, the lowest energy that is looked at, so no onset is given. A clear window, in which it stays under 1 just above the plasmon, is looked for only where the plasmon lies under 5 eV.", "At 633 nm, depending on the polarisation, it reflects 63% across c and 68% along c, a contrast of 6 points by the unrounded values.", "Between 0.5 and 5 eV, a small sphere of it in water absorbs with its most prominent peak at 2.10 eV, where its cross-section for each volume is 56 μm² per μm³ and ε is −3.5 + 3.6i for the polarisation that absorbs most. The sphere's plasmon needs ε₁ near −3.5 and a small ε₂.", "ε₁ only grazes zero at the plasmon of 19.10 eV, so a small change in ε₁ would remove that crossing. At energies just above the plasmon it stays under 0.04, and it turns negative again at 19.45 eV. Its widest positive stretch after that is from 21.92 eV to the spectrum's end, at 24.00 eV."]}, "run_times": {"this_property": ["r²SCAN single point with independent-particle optics (10 atoms, 500 k-points, 67 empty bands, k·p interpolation between 250 of the k-points): 75 s on 16 vCPUs (Intel Xeon)."]}}